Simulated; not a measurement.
{"molecule": "GaH2(OH2)", "what": "The cross section and rate for the ionisation of aquadihydridogallium by electrons, with its polarisability, in the gas", "formula": "H4GaO", "ligands": {"OH2": "aqua"}, "about": "Each species is calculated as one molecule in vacuum, in its lowest form found. Molecules are chosen to fill series, and some have never been made.", "series": ["The ions of MH2(OH2), in the gas", "The ions of Ga(OH2)X2, in the gas", "The ions of GaH2L (L neutral), in the gas", "The ions of GaHₙ(OH2), in the gas"], "method": {"structure": "The lowest form found of the neutral, a doublet, from starts that the learned potential OrbMol-v2 proposed. It was relaxed in ωB97X-D3(BJ), in PySCF.", "cross_section": "The binary-encounter-Bethe (BEB) model of Kim and Rudd (Phys. Rev. A 50, 3954), a formula with no fitted constant, on the binding and kinetic energies of Hartree–Fock orbitals from PySCF 2.15.1. Those are in def2-TZVP. The level with the largest share (99%) of the orbital that ωB97X-D3(BJ)'s ion lacks is moved to ωB97M-V's vertical ionisation energy, as is any that lies above that, and the others keep Hartree–Fock's energies, which are often too deep. The rates depend strongly on those levels, so they're rougher than the peak. It's the total over all the ions that a collision gives, but leaves out excitation followed by autoionisation. Orbitals of like energies are listed together. Atoms beyond Ne have that basis uncontracted, and SBKJC core potentials, after Huo and Kim (Chem. Phys. Lett. 319, 576). Ionisation from those cores is left out.", "on_G₀W₀'s_levels": "The same sum, on ωB97X-D3(BJ)'s orbitals in that basis, with their binding energies from PySCF's G₀W₀ (density-fitted, by analytic continuation), and with no level moved. Each estimates a band of the photoelectron spectrum, without spin–orbit coupling, though beyond about 20 eV a real band often breaks up into satellites. Levels that DFT puts deeper than 40 eV only keep DFT's energies, and are marked so. A level's make-up is Löwdin's, in the free atoms' orbitals. Each spin has levels of its own, which only roughly stand for the ion's multiplets.", "dipole_and_polarisability": "ωB97M-V without its VV10 term, in PySCF, with all electrons in x2c-TZVPPall and diffuse functions. The polarisability is the electronic part alone, from the dipole in small static fields."}, "checks_against_measurements": ["On 13 measured peak cross sections of main-group molecules (etchants, CO2 and halides of Si, Ga, Ge and Sn), BEB on Hartree–Fock's levels is off by a mean of 1.54 Å² (20.6%), and it misses the limits that were set beforehand (20% in values, 50% in their differences, and 85% of those with the right sign). Its mean signed error is -9.8%, and its largest is 3.71 Å². Its differences between related molecules are 38% off, and 10 of the 11 that are clearly not zero have the right sign. On those 13, BEB on G₀W₀'s levels is off by 22.7%, and misses the limits too. On 7 more (alcohols, oxides of nitrogen and C2H2), which are too few to judge, the two are off by 12.5% and 20.6%, or 16.1% and 19.5% with a rough value for SiMe4.", "The rates, and the cross sections away from the peak, aren't checked.", "On 240 measured photoelectron bands up to 20 eV, of 50 small closed-shell molecules with no metal (matched in order), G₀W₀ is off by a mean of 0.24 eV (1.6%) and at most 1.0 eV, which passes the limit of 3% that was set beforehand. On 58 measured first bands of closed shells, many with heavy atoms, G₀W₀ is off by a mean of 0.15 eV (1.3%) and at most 0.5 eV, which passes the limit of 3% that was set beforehand. Radicals' aren't checked.", "On 16 measured polarisabilities (of hydrides, halides, three metallocenes and OsO4), ωB97M-V is off by a mean of 0.31 Å³ (3.6%), which passes the limit of 6% that was set beforehand, as do its trends. It had no case like this one, so this counts as unchecked."], "vertical_ionisation_energy_eV": {"ωB97M-V": 7.05, "PBE0-D3(BJ)": 7.11, "r²SCAN-D4": 7.23, "B2GP-PLYP-D3(BJ)": 7.05, "CCSD(T)": 7.05}, "Hartree–Fock_orbitals_[binding_eV,kinetic_eV,electrons]": [[7.3, 17.9, 1, "moved to the ionisation energy"], [10.6, 20.3, 1], [11.3, 20.2, 1], [13.5, 29.9, 1], [14.3, 36.4, 1], [16.5, 52.3, 2], [18.2, 52.8, 2], [21.4, 49.3, 2], [31.1, 351.7, 10], [38.6, 71.7, 2], [122.4, 166.8, 6], [178.4, 88.6, 2], [561.4, 794.4, 2]], "BEB_cross_section_Å²": {"8 eV": 0.208, "10 eV": 0.632, "12 eV": 1.12, "15 eV": 1.97, "20 eV": 3.27, "30 eV": 5.02, "50 eV": 6.36, "70 eV": 6.6, "100 eV": 6.38, "200 eV": 5.17, "500 eV": 3.23, "1000 eV": 2.05}, "its_peak": {"eV": 70, "Å²": 6.6}, "BEB_rate_coefficient_for_Maxwellian_electrons_m³_per_s": {"kT = 2 eV": {"value": 7e-16, "with_the_methods'_highest_and_lowest_ionisation_energies": [6.2e-16, 7e-16]}, "kT = 3 eV": {"value": 3.4e-15, "with_the_methods'_highest_and_lowest_ionisation_energies": [3.1e-15, 3.4e-15]}, "kT = 5 eV": {"value": 1.5e-14, "with_the_methods'_highest_and_lowest_ionisation_energies": [1.4e-14, 1.5e-14]}, "kT = 10 eV": {"value": 5.7e-14, "with_the_methods'_highest_and_lowest_ionisation_energies": [5.5e-14, 5.7e-14]}}, "on_G₀W₀'s_levels": {"G₀W₀_levels_[binding_eV,kinetic_eV,electrons,make-up]": [[7.1, 19.6, 1, "63% Ga 4p"], [10.3, 22.4, 1, "62% H 1s, 35% Ga 4p"], [10.8, 22.7, 1, "64% H 1s, 32% Ga 4p"], [12.8, 45.1, 1, "45% O 2p, 27% H 1s"], [13.2, 50.7, 1, "59% O 2p, 20% H 1s"], [15.0, 47.4, 2, "60% O 2p"], [16.7, 48.1, 2, "64% O 2p"], [20.4, 50.7, 2, "70% O 2p, 28% H 1s"], [25.6, 353.1, 10, "100% Ga 3d"], [34.0, 72.0, 2, "70% O 2s, 24% H 1s"], [104.4, 165.7, 6, "100% Ga 3p", "DFT's"], [155.3, 87.9, 2, "100% Ga 3s", "DFT's"], [524.8, 793.8, 2, "100% O 1s", "DFT's"]], "BEB_cross_section_Å²": {"8 eV": 0.185, "10 eV": 0.584, "12 eV": 1.12, "15 eV": 2.0, "20 eV": 3.42, "30 eV": 5.33, "50 eV": 6.82, "70 eV": 7.11, "100 eV": 6.91, "200 eV": 5.66, "500 eV": 3.57, "1000 eV": 2.27}, "its_peak": {"eV": 72, "Å²": 7.11}, "BEB_rate_coefficient_for_Maxwellian_electrons_m³_per_s": {"kT = 2 eV": 6.7e-16, "kT = 3 eV": 3.4e-15, "kT = 5 eV": 1.5e-14, "kT = 10 eV": 6e-14}, "agreement": "Its first level, at 7.09 eV, is 1% above ωB97M-V's vertical ionisation energy. Its peak is 8% above that on Hartree–Fock's levels, and its rate at kT = 3 eV is within 1% of theirs."}, "in_ωB97M-V": {"dipole_moment_D": 3.3, "mean_polarisability_Å³": 7.52}, "atoms_in_ωB97X-D3(BJ)_Å": "Ga 0.000 0.000 0.000; H -0.808 -1.299 0.457; H -0.797 1.222 -0.649; O -0.162 0.917 2.075; H -0.665 1.736 2.004; H -0.674 0.323 2.636", "run_times": ["ωB97X-D3(BJ) relaxations of a neutral species, with its vibrations, and its single points in four functionals and with spin–orbit coupling, and its ions at that structure, its Hartree–Fock orbitals and its dipole in small fields, in PySCF (6 atoms): 155 s on 4 vCPUs (AMD EPYC).", "ωB97X-D3(BJ) single points of a neutral and its cation, with the neutral's Hartree–Fock orbitals and G0W0 levels, in PySCF (6 atoms): 31 s on 4 vCPUs (AMD EPYC)."]}